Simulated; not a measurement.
{"stack_from_the_bottom_up": "Mo(110) | 4 atomic planes of Ta(110) | NiAl(110)", "subject": "The electrical resistance and the adhesion of a thin crystalline layer between two conductors, as at the floor of a via in a chip's wiring.", "series": ["Mo(110) | 4 atomic planes of Ta(110) | another conductor (what changes is that conductor, and with it the match of the lattices)", "NiAl(110) | 4 atomic planes of Ta(110) | another conductor (what changes is that conductor, and with it the match of the lattices)", "Liners between Mo(110) and NiAl(110) (what changes is the liner, which is one sheet, a film of about 1 nm, or a few such films)"], "method": {"structure": "Plane-wave PAW r²SCAN in our DFT code, at 0 K, with a smooth cutoff centred on 480 eV and no spin–orbit coupling. The slab has 94 atoms and 44 Å², with vacuum beyond it and a dipole correction. Its crystals share one plane lattice, at which each bulk was relaxed along the normal. Each lead's outer planes keep that bulk's spacing, and the upper ones move as one block. The rest was relaxed with 18 k-points in the plane and 0.2 eV of Gaussian smearing, without spin.", "search": "The learned potentials PET-MAD-XS and PET-MAD proposed forms, in 360 relaxations and short anneals. Those varied each crystal's translation and twin, and the number of each lead's atoms at its face (by whole formula units), which come from or go to its bulk. 2 of 2 independent searches ended within 0.01 J/m² of PET-MAD's lowest. r²SCAN relaxed 3 forms, and the lowest that kept both leads' crystals whole is given. The faces, their terminations and orientation, and the repeat were chosen, and not searched. The interfaces were kept sharp, so mixing and reaction weren't tried.", "resistance": "Landauer transmission at zero bias between two semi-infinite perfect crystals, from plane-wave PAW DFT in our DFT code, in r²SCAN, PBEsol and LAK (the meta-GGA of Lebeda, Aschebrock and Kümmel), all on one structure. The junction's potential comes from a slab of 164 atoms, with about 15 Å or more of each crystal, k-points that span 38 Å or more, a Gaussian smearing of 0.1 eV and no search for lower electronic states. Each crystal's potential comes from a bulk run of its own. The plane waves fade out smoothly around 480 eV in r²SCAN, 360 eV in PBEsol and 570 eV in LAK. The conductance per area, G, is averaged over the electrons' energies at 300 K, with the atoms at rest, and is summed over 110 inequivalent k-points in r²SCAN, on a fixed mesh of 18×12. With G₁ and G₂ the perfect crystals' ballistic conductances, the specific resistance is 1/G − (1/G₁ + 1/G₂)/2, a formula that takes the arriving electrons' directions to be randomised. 1 fΩ m² is 10⁻¹⁵ Ω m².", "adhesion": "The work of adhesion parts two materials. A bare lead is left with a perfect, pure face, for which any atoms come from or go to its bulk, and a film stays on its other side. Each half keeps the stack's plane lattice, and was shaken and relaxed by r²SCAN, with no search for reconstructions. The energies are single points with 40 k-points and 0.15 eV of smearing, extrapolated to none, each with a search for lower electronic states, which tries other magnetic orders in r²SCAN only. PBEsol and RPBE use r²SCAN's structures, scaled evenly to their own mean volume of the two leads."}, "checks_and_errors": {"resistance": "This method missed its lab check. On sharp joins of 27 pairs of elemental metals, the main method differed from the resistances measured in cold, mostly sputtered multilayers by a factor of 1.8 on average, with 16 too high, and several off by over threefold. A magnet counted by a quarter of the sum of its two spins' resistances. Without the 4 pairs that mix most in those samples the mean factor was 1.6. Where two pairs' measurements differ by over 75%, it ordered them rightly 83% of the time. Through a layer of h-BN it was many orders of magnitude under the one measurement, whose transferred sheet may not have been in clean contact. We found no usable measurement for a conducting liner, a residue or a compound's join. As a second code, SIESTA with TBtrans repeated 88 of our smaller junctions in PBEsol, on the same structures and by the same formula. Of those, 53 had a liner or residue, and 81 were drawn at random. It gave no result on 2 more. It hadn't finished 2 more. Our DFT code's whole resistance differed from SIESTA's by a median 1.9%, and by at most 17%.", "adhesion": "Works of adhesion missed our lab check, on 12 similar pairs, nearly all with Cu. Clean cells at 0 K differed from the measurements, most of which were made hot, by 99% of their size on average (10 too high).", "our_tests_of_these_stacks": "In 12 stacks, longer leads with refined k-points moved the resistance by under 4%, but by 9% through graphene. In eight, denser k-points moved the work by under 1%. Relaxing 4 Å more of each lead moved the work by up to 3%, and the resistance by up to 4% in six joins and by 5, 9 and 21% through three crystalline films. In 11 such stacks drawn at random, a search of twice the effort from another seed found a form over 0.01 J/m² lower once, by 0.08 J/m². The match matters more: Mo(001) | TiN(001) | Mo(001) had about three times the resistance and twice the adhesion with Mo[100] along TiN[110], atom for atom, as with their cube axes aligned, at 8:9 cells. ", "limits": "The film has no vacancies or grain boundaries, and its atoms are at rest, so it lacks a real film's own resistivity, and its resistance needn't rise with its thickness. A real liner is often amorphous, off its formula or oxidised. A small repeat has no widely spaced misfit dislocations, and fixes the crystals' orientation and strain."}, "layers_in_r²SCAN": {"lower Mo": {"crystal": "bcc", "surface_cells": 6, "principal_strains_in_the_plane_percent": [2.4, 2.4], "strain_along_the_normal_percent": -2.2}, "Ta": {"crystal": "bcc", "surface_cells": 6, "principal_strains_in_the_plane_percent": [-2.3, -2.3], "height_from_its_lowest_atom_to_its_highest_A": 7.33, "mean_and_largest_distance_of_an_atom_from_its_crystal's_site_A": [0.3, 1.27], "least_angle_between_its_closest_rows_and_those_of_the_crystal_below_deg": 0}, "upper NiAl": {"crystal": "CsCl type", "surface_cells": 4, "principal_strains_in_the_plane_percent": [-2.4, -2.4], "strain_along_the_normal_percent": 1.5, "least_angle_between_its_closest_rows_and_those_of_the_crystal_below_deg": 16}, "atoms_added_to_the_lower_and_the_upper_lead's_perfect_face": [0, 0]}, "resistance": {"by_method": {"r²SCAN": {"specific_resistance_fOhm_m2": 2.42, "conductance_per_fOhm_m2": 0.2998, "perfect_crystal's_ballistic_conductance_per_fOhm_m2": {"lower Mo": 1.12, "upper NiAl": 1.06}, "percent_of_channels_reflected": {"lower Mo": 73.3, "upper NiAl": 71.6}, "percent_that_must_reflect_for_want_of_a_channel_at_the_same_wavevector_of_this_cell": {"lower Mo": 19.0, "upper NiAl": 14.0}, "change_in_the_resistance_on_every_other_k_point_percent": 0.8}, "PBEsol": {"specific_resistance_fOhm_m2": 2.34, "conductance_per_fOhm_m2": 0.3084, "perfect_crystal's_ballistic_conductance_per_fOhm_m2": {"lower Mo": 1.16, "upper NiAl": 1.06}, "percent_of_channels_reflected": {"lower Mo": 73.4, "upper NiAl": 70.9}, "percent_that_must_reflect_for_want_of_a_channel_at_the_same_wavevector_of_this_cell": {"lower Mo": 20.0, "upper NiAl": 12.0}, "change_in_the_resistance_on_every_other_k_point_percent": -2.4}, "LAK": {"specific_resistance_fOhm_m2": 2.6, "conductance_per_fOhm_m2": 0.2829, "perfect_crystal's_ballistic_conductance_per_fOhm_m2": {"lower Mo": 1.08, "upper NiAl": 1.05}, "percent_of_channels_reflected": {"lower Mo": 73.7, "upper NiAl": 73.2}, "percent_that_must_reflect_for_want_of_a_channel_at_the_same_wavevector_of_this_cell": {"lower Mo": 18.0, "upper NiAl": 16.0}, "program's_estimate_of_the_k_sum's_error_in_the_conductance_percent": 0.9}}, "range_across_methods_as_percent_of_their_mean": 10.4, "what_it_adds_to_a_via_of_10_by_10_nm_in_r²SCAN_ohm": 24.2}, "adhesion": {"lower Mo | Ta": {"work_of_adhesion_J_m2": {"r²SCAN": 5.95, "PBEsol": 6.08, "RPBE": 5.19}, "work_functions_of_the_parted_faces_in_r²SCAN_eV": {"lower half": 4.41, "upper half": 4.82}}, "Ta | upper NiAl": {"work_of_adhesion_J_m2": {"r²SCAN": 3.71, "PBEsol": 3.74, "RPBE": 3.1}, "work_functions_of_the_parted_faces_in_r²SCAN_eV": {"lower half": 4.92, "upper half": 4.8}}}, "with_copper_for_comparison": {"Cu(111) | 4 atomic planes of Ta(110) | Cu(111)": {"specific_resistance_fOhm_m2": {"r²SCAN": 1.41, "PBEsol": 1.27, "LAK": 1.63}, "work_of_adhesion_J_m2": {"r²SCAN": 3.49, "PBEsol": 3.61, "RPBE": 2.76}}}, "bonds_and_charges_in_r²SCAN": {"lower Mo | Ta": {"spacing_of_the_two_first_layers_A": 2.26, "their_ranges_of_heights_A": [0.01, 0.07], "pairs_of_the_two_materials": {"Mo-Ta": {"shortest_A": 2.74, "within_3.48_A": {"per_nm2": 54.3, "mean_A": 2.99}}}, "atoms_at_the_interface": {"lower Mo": {"Mo": {"atoms": 6, "mean_bader_charge_e": -0.17}}, "Ta": {"Ta": {"atoms": 6, "mean_bader_charge_e": 0.16}}}}, "Ta | upper NiAl": {"spacing_of_the_two_first_layers_A": 2.35, "their_ranges_of_heights_A": [0.07, 0.07], "pairs_of_the_two_materials": {"Ta-Al": {"shortest_A": 2.77, "within_3.19_A": {"per_nm2": 27.1, "mean_A": 2.91}}, "Ta-Ni": {"shortest_A": 2.69, "within_3.3_A": {"per_nm2": 18.1, "mean_A": 2.7}}}, "atoms_at_the_interface": {"Ta": {"Ta": {"atoms": 6, "mean_bader_charge_e": 0.09}}, "upper NiAl": {"Ni": {"atoms": 4, "mean_bader_charge_e": -1.87}, "Al": {"atoms": 4, "mean_bader_charge_e": 1.71}}}}, "the leads' deeper relaxed planes": {"lower Mo": {"Mo": {"atoms": 12, "mean_bader_charge_e": 0.0}}, "upper NiAl": {"Ni": {"atoms": 8, "mean_bader_charge_e": -2.05}, "Al": {"atoms": 8, "mean_bader_charge_e": 2.02}}}, "net_bader_charge_e_per_nm2": {"lower Mo": -2.2, "Ta": 4.2, "upper NiAl": -2.0}}, "notes": ["The Ta is partly rebuilt, with its atoms 0.3 Å from its crystal's sites on average, and up to 1.3 Å."], "structure": {"about": "The relaxed slab. Its first 12 atoms and its next 16 are perfect crystal, which the lower and the upper lead continue.", "cell_A": [[5.5907, 0.0, 0.0], [0.0, 7.9065, 0.0], [0.0, 0.0, 42.0]], "atoms_A": [["Mo", 3.727, 5.271, 8.68], ["Mo", 2.795, 0.0, 8.68], ["Mo", 1.864, 2.635, 8.68], ["Mo", 0.932, 5.271, 8.68], ["Mo", 0.0, 0.0, 8.68], ["Mo", 4.659, 2.635, 8.68], ["Mo", 4.659, 6.589, 6.5], ["Mo", 3.727, 1.318, 6.5], ["Mo", 2.795, 3.953, 6.5], ["Mo", 1.864, 6.589, 6.5], ["Mo", 0.932, 1.318, 6.5], ["Mo", 0.0, 3.953, 6.5], ["Ni", 0.026, 0.655, 33.224], ["Ni", 0.026, 4.608, 33.224], ["Ni", 2.821, 0.655, 33.224], ["Ni", 2.821, 4.608, 33.224], ["Al", 4.219, 6.585, 33.224], ["Al", 4.219, 2.632, 33.224], ["Al", 1.424, 6.585, 33.224], ["Al", 1.424, 2.632, 33.224], ["Ni", 0.026, 6.585, 35.28], ["Ni", 0.026, 2.632, 35.28], ["Ni", 2.821, 6.585, 35.28], ["Ni", 2.821, 2.632, 35.28], ["Al", 4.219, 4.608, 35.28], ["Al", 4.219, 0.655, 35.28], ["Al", 1.424, 4.608, 35.28], ["Al", 1.424, 0.655, 35.28], ["Mo", 0.931, 1.319, 15.216], ["Mo", 0.007, 3.951, 15.203], ["Mo", 4.652, 6.591, 15.202], ["Mo", 3.726, 1.319, 15.216], ["Mo", 2.802, 3.951, 15.203], ["Mo", 1.857, 6.59, 15.202], ["Mo", 1.862, 2.633, 13.048], ["Mo", 0.932, 5.271, 13.047], ["Mo", 0.001, 0.004, 13.048], ["Mo", 4.657, 2.633, 13.049], ["Mo", 3.727, 5.271, 13.047], ["Mo", 2.797, 0.004, 13.048], ["Mo", 2.795, 3.953, 10.866], ["Mo", 1.863, 6.589, 10.867], ["Mo", 0.932, 1.318, 10.868], ["Mo", 0.0, 3.953, 10.866], ["Mo", 4.658, 6.589, 10.867], ["Mo", 3.727, 1.318, 10.868], ["Ta", 2.863, -0.001, 17.484], ["Ta", 0.067, -0.001, 17.484], ["Ta", 3.727, 5.27, 17.421], ["Ta", 0.932, 5.27, 17.421], ["Ta", 1.795, 2.637, 17.493], ["Ta", 4.591, 2.637, 17.493], ["Ta", 5.174, 1.321, 19.988], ["Ta", 2.379, 1.321, 19.988], ["Ta", 4.336, 6.589, 19.877], ["Ta", 1.541, 6.588, 19.877], ["Ta", 3.132, 3.957, 19.886], ["Ta", 0.336, 3.957, 19.886], ["Ta", 4.215, 2.644, 22.323], ["Ta", 1.42, 2.645, 22.323], ["Ta", 3.308, 7.898, 22.296], ["Ta", 0.513, 7.898, 22.296], ["Ta", 2.309, 5.291, 22.283], ["Ta", 5.104, 5.292, 22.283], ["Ta", 2.991, 4.038, 24.681], ["Ta", 0.196, 4.038, 24.681], ["Ta", 2.646, 1.269, 24.694], ["Ta", 5.442, 1.269, 24.693], ["Ta", 1.425, 6.598, 24.755], ["Ta", 4.22, 6.598, 24.755], ["Ni", 0.026, 6.581, 27.052], ["Ni", 0.025, 2.633, 27.011], ["Ni", 2.822, 6.581, 27.052], ["Ni", 2.821, 2.633, 27.011], ["Al", 4.255, 4.633, 27.08], ["Al", 4.182, 0.628, 27.079], ["Al", 1.459, 4.633, 27.08], ["Al", 1.387, 0.628, 27.079], ["Ni", 0.034, 4.59, 29.121], ["Ni", 0.019, 0.67, 29.122], ["Ni", 2.829, 4.59, 29.121], ["Ni", 2.814, 0.67, 29.122], ["Al", 4.219, 2.63, 29.1], ["Al", 4.219, 6.584, 29.122], ["Al", 1.424, 2.63, 29.1], ["Al", 1.424, 6.584, 29.122], ["Ni", 0.026, 2.631, 31.175], ["Ni", 0.026, 6.584, 31.185], ["Ni", 2.821, 2.631, 31.175], ["Ni", 2.821, 6.584, 31.185], ["Al", 4.217, 0.655, 31.171], ["Al", 4.221, 4.607, 31.171], ["Al", 1.422, 0.655, 31.171], ["Al", 1.425, 4.607, 31.171]]}, "run_times": ["r²SCAN relaxation of a bulk crystal, in our DFT code, 2 runs (1 to 2 atoms): 5 to 6 s each on 8 vCPUs (AMD EPYC).", "r²SCAN relaxation of a bulk crystal, in our DFT code (1 atoms): 12 s on 16 vCPUs (AMD EPYC).", "r²SCAN relaxation of the bulk crystals on their common plane lattice, in our DFT code (2 atoms): 64 s on 16 vCPUs (Intel Xeon).", "search for the stack's forms with the learned potentials PET-MAD-XS and PET-MAD, 2 runs (94 atoms): 259 to 278 s each on 16 vCPUs (AMD EPYC, Intel Xeon).", "r²SCAN relaxation of the stack, in our DFT code, 3 runs (94 atoms): 500 to 1,808 s each on 16 vCPUs (AMD EPYC, Intel Xeon).", "r²SCAN single point, in our DFT code, in which at least one calculation stopped for want of memory: 535 s on 16 vCPUs (AMD EPYC).", "r²SCAN single point, in our DFT code (94 atoms): 73 s on one H100.", "r²SCAN relaxation of one of the parted halves, in our DFT code, 4 runs (30 to 64 atoms): 66 to 309 s each on 16 vCPUs (AMD EPYC, Intel Xeon).", "r²SCAN single point, in our DFT code, 4 runs (30 to 64 atoms): 471 to 2,535 s each on 16 vCPUs (Intel Xeon, Intel Xeon 6975P-C).", "PBEsol relaxation of a bulk crystal, in our DFT code (1 atoms): 5 s on 16 vCPUs (AMD EPYC).", "PBEsol relaxation of a bulk crystal, in our DFT code (2 atoms): 8 s on 8 vCPUs (AMD EPYC).", "PBEsol single point, in our DFT code, 4 runs (30 to 64 atoms): 121 to 726 s each on 16 vCPUs (AMD EPYC).", "RPBE relaxation of a bulk crystal, in our DFT code (1 atoms): 4 s on 16 vCPUs (AMD EPYC).", "RPBE relaxation of a bulk crystal, in our DFT code (2 atoms): 11 s on 8 vCPUs (AMD EPYC).", "RPBE single point, in our DFT code, 4 runs (30 to 64 atoms): 224 to 771 s each on 16 vCPUs (AMD EPYC, Intel Xeon, Intel Xeon 6975P-C).", "PBEsol single point, in our DFT code, in which at least one calculation stopped for want of memory: 382 s on 16 vCPUs (Intel Xeon).", "PBEsol single point, in our DFT code (94 atoms): 38 s on one H100.", "RPBE single point, in our DFT code, in which at least one calculation stopped for want of memory: 607 s on 16 vCPUs (Intel Xeon).", "RPBE single point, in our DFT code (94 atoms): 37 s on one H100.", "r²SCAN transmission in our DFT code (164 atoms): 82 s on one H100.", "PBEsol transmission in our DFT code (164 atoms): 56 s on one H100.", "LAK transmission in our DFT code, 2 runs (164 atoms): 89 to 289 s each on one H100."]}